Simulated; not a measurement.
{"formula": "BaSi2O5", "space_group": "C2/c", "property": "point defect", "of": {"defect": "interstitial H"}, "method": {"name": "r²SCAN supercell at one k-point, searched from several starting structures in PBEsol, relaxed in VASP, given its energies by single points in our DFT code, corrected for its size, and set against HSE06's band edges", "program": "VASP 6.6.1 for the supercells' structures, with our DFT code for their energies, our DFT code for the band edges and the permittivity, and pydefect 0.10.1 for the correction", "known_error": "Hydrogen's levels were 0.07 eV from measured ones on average in eight semiconductors, though in wide gaps it came out deep where a shallow state is also seen; formation energies were 0.5 eV off for Schottky and Frenkel pairs, nearly all in halides, and a like calculation of neutral oxygen vacancies was 0.8 eV off. All those tests but the oxygen vacancies' had VASP's energies for the supercells, and not our DFT code's. The cells weren't relaxed again in our DFT code, which would usually change the energies only slightly."}, "notes": ["Charges from +1 to −1 were calculated, in a supercell of 96 atoms whose images lie 9.3 Å apart. There, at one mean-value k-point, away from Γ, VASP relaxed eleven defect structures with PBEsol, and then, with r²SCAN, the best at each charge that the defect held. A relaxation stops, often at its first step in the second functional, once it is predicted to gain under 4 meV more in the first or 8 meV in the second, and that gain is counted. One that runs out of steps may have up to 50 meV left. The size correction (after Kumagai and Oba) uses a static permittivity of 6.7 to 9.2 by axis.", "Only its likeliest places were calculated, so a lower one may have been missed. Only the nearest neighbours are listed, so longer bonds may be left out. HSE06 often makes so wide a gap too narrow, by a few tenths of an eV or, in the widest, by over 2 eV, so levels may lie further from one edge or both than is given, and one just inside the true gap may be missed. The edges' error also passes into the formation energies of charged states, and of those with a shallow or localised carrier.", "The remaining notes are on the crystal's structure and ground state.", "The gap in r²SCAN is typically 20 to 30% too narrow, by our tests."], "caution": "Some of these results are doubtful; see the notes after them.", "structure": {"cell": {"a": 23.231, "b": 4.657, "c": 13.655, "beta": 97.53}, "sites": [["Ba", "4a", 0, 0, 0], ["Ba", "8f", 0.1638, 0.4523, 0.4362], ["Si", "8f", 0.0664, 0.1069, 0.7711], ["Si", "8f", 0.1022, 0.4116, 0.1504], ["Si", "8f", 0.237, 0.3758, 0.1795], ["O", "4e", 0, 0.77, 0.25], ["O", "8f", 0.0705, 0.4665, 0.5498], ["O", "8f", 0.0693, 0.1217, 0.1807], ["O", "8f", 0.0864, 0.0064, 0.3789], ["O", "8f", 0.1077, 0.3792, 0.7476], ["O", "8f", 0.1687, 0.322, 0.1355], ["O", "8f", 0.2297, 0.0072, 0.9061], ["O", "8f", 0.2369, 0.4354, 0.7806]], "relaxed_in": "r²SCAN", "starting_structure": "a measured one from the Crystallography Open Database"}, "values": {"host_band_gap_eV": 6.57, "stable_charges": [1, -1], "transition_levels": [{"charges": "+1/-1", "above_valence_band_eV": 4.42, "below_conduction_band_eV": 2.15}], "formation_energy_with_fermi_level_at_valence_band_top_eV": {"+1": -2.35, "-1": 6.49}, "formation_energy_with_fermi_level_in_mid_gap_eV": 0.93, "growth_for_these_energies": {"favours_the_defect": "most", "chemical_potentials_from_elements_at_0_K_eV": {"H": -0.71}, "in_equilibrium_with": ["H₂ gas at 1000 K and 1 bar"]}}, "ground_state": {"method": "r²SCAN", "program": "our DFT code", "energy_above_hull_meV_per_atom": 0, "magnetic_order": "none"}, "notes_on_the_results": {"notes": ["Aligned by the mean electrostatic potential, HSE06's valence-band top lies 0.81 eV below r²SCAN's, and its conduction-band bottom 0.31 eV above r²SCAN's, whose gap is 5.45 eV with the supercell's settings. Unless it is said below, a deep level stays put while those edges move, so its depth changes by that edge's shift.", "The formation energies and levels are from single points in our DFT code with r²SCAN, at the same k-point, on the structures that VASP relaxed: the perfect cell's and the defect's at charges of +1, 0 and −1. The elements' energies are our DFT code's too, as the chemical potentials are. The structures, the spins and the orbitals that decide which states count are VASP's. So are r²SCAN's own gap and band edges above.", "The level (+1/−1) takes more than one electron at once (negative U), and there the charge 0 lies 1.01 eV higher.", "At a charge of +1, it has 1 O at 1.05 Å. At a charge of −1, it has 1 Si at 1.61 Å.", "With the Fermi level at the valence-band top, the formation energy is 3.08 eV at a charge of 0. By these runs that charge is never stable.", "H₂ is taken as no richer than at 1000 K and 1 bar, and all else is at 0 K. Steam and hydrogen's other gaseous compounds are counted only as solids at 0 K, so in a crystal that hydrogen reduces easily the true formation energy is higher. With the Fermi level less than 2.35 eV above the valence-band top, or less than 0.09 eV below the conduction-band bottom, its energy is below zero, so it would form until it had pushed the Fermi level back.", "Another form of this crystal is 5 meV per atom lower, so this one may be unstable to a distortion that this supercell can't hold."]}, "run_times": {"this_property": ["Our DFT code, r²SCAN single point (48 atoms, 15 k-points): 13 s on 16 vCPUs (AMD EPYC).", "Our DFT code, r²SCAN single point, 4 runs (1 k-point): from 25 s (97 atoms, charged cell) to 47 s (97 atoms, spin-polarised) on 4 vCPUs (Intel Xeon), summing to 2.2 min.", "Our DFT code, HSE06 single point (48 atoms, 10 k-points): 2.6 min on 32 vCPUs (AMD EPYC).", "Our DFT code, r²SCAN single point with band energies (48 atoms, 48 k-points, bands at 4 k-points): 21 s on 16 vCPUs (AMD EPYC).", "Our DFT code, r²SCAN DFPT Γ-point phonons, permittivity and Born charges with their ground state (48 atoms, 15 k-points, further k-points of its own for the field's response): 2.3 min on 16 vCPUs (AMD EPYC).", "pydefect, finite-size charge corrections, 11 runs: 2 to 4 s each on 4 vCPUs (AMD EPYC), summing to 30 s.", "Its runs, timed or not, include those on the perfect crystal, and any on an element, but not those behind its hull of competing phases."]}}